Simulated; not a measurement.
{"material": "amorphous Hf₆₇Sr₃₃ oxide", "nominal_atomic_percent": {"Hf": 25.09, "O": 62.55, "Sr": 12.36}, "how_its_cells_were_made": "The learned potential PET-MAD-S 1.6 cooled 6 melts of about 100 atoms (starting temperature 4400 to 4500 K) at 96 to 99 K/ps, with its pressure corrected to DFT's, to 45% of their starting temperature, and then to 300 K in a few ps. VASP, in r²SCAN+rVV10 without spin, then relaxed each glass's atoms and volume at 0 K. Springs kept the hot anions from pairing. So fast a quench leaves more disorder than a real glass has, and the composition may really crystallise or unmix.", "cell": "Number 6 of 6. One cell's values scatter about the glass's.", "atoms_in_the_cell": {"Hf": 25, "O": 63, "Sr": 13}, "structure": {"method": "A learned potential's quench, last relaxed in r²SCAN+rVV10 by our DFT code.", "cubic_cell_side_angstrom": 11.358, "positions_angstrom": {"Hf": [[6.61, 5.11, 10.17], [1.77, 8.22, 7.33], [8.03, 4.19, 6.46], [10.36, 7.1, 1.85], [2.1, 6.68, 3.8], [9.81, 0.54, 4.99], [4.34, 1.1, 3.14], [1.4, 5.96, 9.71], [9.96, 9.29, 7.22], [0.55, 0.4, 7.43], [11.12, 5.61, 6.31], [4.03, 1.59, 6.27], [7.25, 2.38, 3.8], [9.36, 0.41, 9.71], [1.69, 2.56, 4.4], [10.21, 3.88, 3.72], [3.25, 11.3, 0.27], [4.73, 8.14, 5.0], [4.59, 9.49, 2.19], [3.94, 10.37, 8.24], [6.02, 1.89, 8.84], [0.7, 9.08, 10.42], [6.63, 7.55, 8.13], [10.53, 3.67, 9.02], [7.01, 7.0, 1.74]], "O": [[3.8, 6.4, 5.19], [0.57, 9.81, 6.57], [9.13, 2.54, 5.11], [10.64, 5.17, 2.25], [8.76, 7.84, 2.77], [9.88, 4.2, 7.27], [5.7, 2.59, 2.54], [11.09, 4.99, 10.42], [5.8, 5.68, 0.67], [5.5, 1.4, 4.85], [8.62, 3.18, 2.61], [4.41, 2.76, 7.9], [5.32, 9.91, 4.05], [9.92, 2.19, 10.39], [9.12, 9.82, 5.47], [6.8, 3.99, 4.9], [0.64, 4.38, 4.87], [5.46, 5.86, 8.73], [8.48, 4.61, 9.68], [1.75, 7.46, 10.99], [1.32, 6.91, 5.82], [9.47, 5.27, 5.03], [2.54, 1.78, 0.28], [2.75, 6.89, 8.41], [8.31, 8.79, 8.28], [0.79, 4.88, 8.0], [2.61, 0.6, 7.49], [0.49, 7.68, 3.09], [10.57, 8.29, 0.23], [2.84, 5.43, 2.58], [9.15, 11.02, 0.09], [7.03, 7.26, 10.14], [7.99, 0.49, 3.99], [5.84, 3.23, 10.33], [5.17, 0.05, 1.48], [10.17, 7.38, 6.61], [3.27, 8.32, 3.4], [3.05, 2.61, 2.92], [0.23, 7.8, 8.77], [6.46, 8.85, 1.42], [0.35, 2.05, 8.56], [5.23, 8.95, 8.81], [2.23, 9.61, 8.95], [4.36, 0.28, 9.87], [7.43, 0.49, 9.32], [2.9, 0.81, 4.73], [1.35, 10.64, 0.09], [9.81, 0.25, 7.12], [7.55, 6.02, 7.09], [5.29, 0.33, 7.38], [6.05, 7.0, 3.54], [4.02, 9.33, 0.27], [0.42, 1.22, 5.59], [2.85, 4.77, 10.2], [6.26, 8.33, 6.24], [8.64, 6.25, 0.79], [0.15, 2.47, 3.08], [10.85, 10.43, 9.06], [2.99, 10.92, 2.36], [3.19, 3.33, 5.6], [7.23, 2.82, 7.64], [3.47, 9.12, 6.46], [10.66, 11.12, 3.35]], "Sr": [[9.28, 3.99, 0.57], [6.82, 10.73, 5.85], [2.57, 2.46, 9.39], [3.84, 3.83, 0.89], [3.66, 5.04, 7.28], [8.58, 10.23, 2.3], [8.25, 7.38, 5.06], [9.39, 6.98, 9.84], [6.46, 10.06, 10.67], [1.4, 10.08, 4.08], [4.14, 7.29, 10.47], [0.08, 0.98, 1.21], [4.77, 4.66, 3.84]]}}, "density": {"method": "The volume that VASP's r²SCAN+rVV10 gave after the learned potential's quench.", "known_error": "It was 4% from the measured density (root mean square) in 45 oxide glasses and dense films.", "g_per_cm3": 7.49}, "thermal_conductivity": {"method": "Calculated by the harmonic theory of Allen and Feldman, in r²SCAN+rVV10 without spin, by our plane-wave PAW DFT code. That relaxed the cell's atoms again at its volume, to 0.003 eV/Å, and found its force constants by perturbation theory, at 500 eV and Γ. They were interpolated to 4×4×4 wavevectors, with the long-ranged forces of the Born charges. A mode's diffusivity sums its couplings to the others by the heat flux, and we gave that sum's delta function a Gaussian's standard deviation of 0.96 meV, which is four spacings of the lower half of the modes. The modes have Bose–Einstein statistics, and the structure is frozen at every temperature. Anharmonicity, the long free paths of sound waves, any electrons' heat and a film's interfaces are left out.", "known_error": "It usually reads low, and it failed its check on films. For about 55 bulk oxide glasses at room temperature, it gave a median 0.8 of the measured value, and 0.65 to 1.1 for eight in ten. About a quarter of those were measured as diffusivities, which we multiplied by our own heat capacities. For 19 oxide and nitride films the median was 0.8 too, but that range was 0.5 to 1.6, and it predicted the changes between one laboratory's films no better than assuming none. In–Zn and In–Ga–Zn oxides read 0.45 to 0.75, and no oxide of Hf or Zr could be checked. Other temperatures are nearly unchecked, and the cold values can be much lower still, as Si₃N₄'s was at 100 K.", "at_300_k_w_per_m_k": 0.703, "along_x_y_and_z_at_300_k_w_per_m_k": [0.732, 0.697, 0.68], "by_temperature_w_per_m_k": {"100 K": 0.393, "150 K": 0.514, "200 K": 0.601, "250 K": 0.661, "300 K": 0.703, "400 K": 0.755, "500 K": 0.783, "600 K": 0.8}}, "dielectric_response": {"method": "Perturbation theory in r²SCAN+rVV10 by our DFT code, on a shifted 2×2×2 mesh, with the ions' part from the harmonic modes at Γ. One soft mode can dominate that part in a cell.", "known_error": "These weren't themselves checked against measurements. In 356 oxide cells both constants were a median 2% above those of a method in VASP, whose static constant erred by about 25% against measured oxides. That one was 1.6 to 1.8 times too high for five of nine films with much La or Zr, and only 0.4 to 0.6 of the four highest measured constants, those of Nb₂O₅, SrTa₂O₆, LaLuO₃ and a bismuth borate.", "electronic_dielectric_constant": 3.77, "static_dielectric_constant": 16.9, "mean_born_charges_e": {"Hf": 4.66, "O": -2.38, "Sr": 2.57}}, "run_times": ["r²SCAN+rVV10 relaxation, perturbation theory with a field and Allen–Feldman sums in our DFT code (101 atoms): 866 s on 16 vCPUs (AMD EPYC)."]}